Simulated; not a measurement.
{"formula": "Ba3PdSn2O9", "space_group": "P-3m1", "property": "infrared spectrum", "method": {"name": "r²SCAN, from the harmonic vibrations at Γ and the Born charges", "program": "dft", "known_error": "In our tests of r²SCAN on 200 measured infrared and Raman lines of 41 crystals, half of the frequencies were within 1.6% and nine in ten within 7%, soft ones worst, but no intensity was compared with a measurement."}, "notes": ["By symmetry, the optical modes are 4A1g + 5Eg, seen in Raman spectra alone; 7A2u + 9Eu, seen in infrared spectra alone; and 2A1u + A2g, seen in neither.", "Only a few kinds of bond are examined in naming a mode's motion, so it may also stretch others.", "The lines are at their harmonic, transverse frequencies. Stability away from Γ wasn't calculated. Intensities are areas, averaged over directions and for a mole of the formula as it's written. A relative one has the largest as 100, and is null where symmetry forbids the line. Brackets give the direction of the field that is absorbed. Only the main shares of the kinetic energy are given.", "The values leave out spin–orbit coupling.", "The remaining notes are on the crystal's structure and ground state.", "The gap of an oxide of Zn, Cd, In or tetravalent Sn in r²SCAN is often half the real one."], "caution": "Some of these results are doubtful; see the notes after them.", "structure": {"cell": {"a": 5.794, "c": 7.095}, "sites": [["Ba", "1a", 0, 0, 0], ["Ba", "2d", "1/3", "2/3", 0.3405], ["Pd", "1b", 0, 0, 0.5], ["Sn", "2d", "1/3", "2/3", 0.8332], ["O", "3e", 0.5, 0, 0], ["O", "6i", 0.1651, 0.8349, 0.6661]], "relaxed_in": "r²SCAN", "starting_structure": "a calculated one from the Alexandria database"}, "values": {"infrared_active_lines": 16, "strongest_line_cm-1": 609, "its_intensity_km_per_mol": 4039, "total_intensity_km_per_mol": 15260, "highest_polar_longitudinal_frequency_cm-1": 758, "lines": [{"frequency_cm-1": 75, "symmetry": "A2g", "relative_intensity": null, "raman_active": false, "kinetic_energy": "O 100%"}, {"frequency_cm-1": 109, "symmetry": "A2u (∥ c)", "relative_intensity": 0, "raman_active": false, "kinetic_energy": "Ba 94%"}, {"frequency_cm-1": 109, "symmetry": "Eg", "relative_intensity": null, "raman_active": true, "kinetic_energy": "Ba 85%"}, {"frequency_cm-1": 112, "symmetry": "Eu (⊥ c)", "relative_intensity": 0, "raman_active": false, "kinetic_energy": "Ba 88%"}, {"frequency_cm-1": 114, "symmetry": "A1g", "relative_intensity": null, "raman_active": true, "kinetic_energy": "Ba 92%"}, {"frequency_cm-1": 124, "symmetry": "Eg", "relative_intensity": null, "raman_active": true, "kinetic_energy": "O 87%"}, {"frequency_cm-1": 138, "symmetry": "Eu (⊥ c)", "relative_intensity": 12, "raman_active": false, "kinetic_energy": "Ba 57%, Sn 19%"}, {"frequency_cm-1": 139, "symmetry": "A2u (∥ c)", "relative_intensity": 6, "raman_active": false, "kinetic_energy": "Ba 56%, Sn 18%"}, {"frequency_cm-1": 146, "symmetry": "A1u", "relative_intensity": null, "raman_active": false, "kinetic_energy": "O 100%"}, {"frequency_cm-1": 154, "symmetry": "Eu (⊥ c)", "relative_intensity": 0, "raman_active": false, "kinetic_energy": "O 81%"}, {"frequency_cm-1": 215, "symmetry": "A1u", "relative_intensity": null, "raman_active": false, "kinetic_energy": "O 100%"}, {"frequency_cm-1": 218, "symmetry": "Eu (⊥ c)", "relative_intensity": 0, "raman_active": false, "kinetic_energy": "O 100%"}, {"frequency_cm-1": 226, "symmetry": "A2u (∥ c)", "relative_intensity": 26, "raman_active": false, "kinetic_energy": "O 46%, Sn 41%"}, {"frequency_cm-1": 229, "symmetry": "Eu (⊥ c)", "relative_intensity": 84, "raman_active": false, "kinetic_energy": "O 69%, Sn 30%"}, {"frequency_cm-1": 239, "symmetry": "Eg", "relative_intensity": null, "raman_active": true, "kinetic_energy": "Sn 91%"}, {"frequency_cm-1": 245, "symmetry": "A1g", "relative_intensity": null, "raman_active": true, "kinetic_energy": "Sn 84%"}, {"frequency_cm-1": 273, "symmetry": "Eu (⊥ c)", "relative_intensity": 3, "raman_active": false, "kinetic_energy": "Pd 58%, O 32%"}, {"frequency_cm-1": 274, "symmetry": "Eg", "relative_intensity": null, "raman_active": true, "kinetic_energy": "O 98%"}, {"frequency_cm-1": 275, "symmetry": "A2u (∥ c)", "relative_intensity": 10, "raman_active": false, "kinetic_energy": "Pd 54%, O 42%"}, {"frequency_cm-1": 316, "symmetry": "Eu (⊥ c)", "relative_intensity": 6, "raman_active": false, "kinetic_energy": "O 98%"}, {"frequency_cm-1": 329, "symmetry": "A1g", "relative_intensity": null, "raman_active": true, "kinetic_energy": "O 94%"}, {"frequency_cm-1": 352, "symmetry": "A2u (∥ c)", "relative_intensity": 6, "raman_active": false, "kinetic_energy": "O 93%"}, {"frequency_cm-1": 457, "symmetry": "Eu (⊥ c)", "relative_intensity": 55, "raman_active": false, "kinetic_energy": "O 93%", "motion": "stretches Sn–O and Pd–O"}, {"frequency_cm-1": 590, "symmetry": "A2u (∥ c)", "relative_intensity": 68, "raman_active": false, "kinetic_energy": "O 92%", "motion": "stretches Sn–O and Pd–O"}, {"frequency_cm-1": 603, "symmetry": "Eg", "relative_intensity": null, "raman_active": true, "kinetic_energy": "O 98%", "motion": "stretches Sn–O and Pd–O"}, {"frequency_cm-1": 609, "symmetry": "Eu (⊥ c)", "relative_intensity": 100, "raman_active": false, "kinetic_energy": "O 94%", "motion": "stretches Sn–O"}, {"frequency_cm-1": 697, "symmetry": "A1g", "relative_intensity": null, "raman_active": true, "kinetic_energy": "O 98%", "motion": "stretches Sn–O and Pd–O"}, {"frequency_cm-1": 755, "symmetry": "A2u (∥ c)", "relative_intensity": 1, "raman_active": false, "kinetic_energy": "O 98%", "motion": "stretches Sn–O"}]}, "ground_state": {"method": "r²SCAN", "program": "dft", "energy_above_hull_meV_per_atom": 57, "magnetic_order": "none"}, "notes_on_the_results": {"notes": ["The second strongest line, at 229 cm⁻¹, is 84% as strong as the strongest, so a small error could make them change places.", "The Born charges, as means over directions and each element's atoms, are 2.74 for Ba, 3.29 for Pd, 5.38 for Sn and −2.47 for O. A line's dipole needn't follow from the mean Born charges, since their principal values run from −4.70 to −1.36 for O."]}, "run_times": {"this_property": ["r²SCAN DFPT Γ-point phonons, permittivity and Born charges with their ground state (15 atoms, 243 k-points, further k-points of its own for the field's response): 58 s on 16 vCPUs (AMD EPYC)."]}}